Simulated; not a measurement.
{"fragment": "CHCHCHC", "formula": "C4H3", "face": "HfSi(210)", "about": "Part of a network of reactions for the thermal atomic layer deposition of HfSi on itself. The slab was cut from the crystal at rev-vdW-DF2's lattice (a = 6.878, b = 3.778, c = 5.234 Å), and is 6.0 Å thick, with its lowest 42% of atoms held and Si outermost. In rev-vdW-DF2 it had the lowest surface energy of 39 endings of 9 low-index faces that aren't polar, each in its smallest cell, at chemical potentials midway between those of the film's equilibria with its two neighbouring solids. In rev-vdW-DF2's tests of this slab with Cl, CO and an adatom, a finer k-mesh than the energies' moved an energy of adsorption by up to 0.004 eV (0.2%), a wider cell (where the site was the same) by 0.009 eV (0.5%), and more held layers by 0.07 eV (4.1%), where the percentages are of those energies' mean size.", "method": "Plane-wave PAW DFT. rev-vdW-DF2 made the structures and vibrations, from starts that learned potentials proposed, and r²SCAN+rVV10, optB88-vdW and RPBE are single points on those structures. optB88-vdW is close kin to rev-vdW-DF2, so their agreement shows little, and RPBE has no dispersion, so it binds large fragments too weakly. A star marks what is adsorbed. Each fragment is alone in its cell on a clean face, where a film that grows is crowded and rough. Energies are electronic, with no zero-point energy unless they say so. The slab is Hf24Si24, with its lowest 20 atoms held, in a cell of 1.07 nm² by 22.5 Å, with a dipole correction. Its k-mesh is 2×2 shifted for structures and 3×3 for energies, which are extrapolated from a Gaussian smearing of 0.2 eV. Each energy had a search for lower electronic states. rev-vdW-DF2's also tested for a magnet, and the other methods have spin only where it found one. Free molecules and solids were relaxed in rev-vdW-DF2 too, in cells and meshes of their own, and each method has one cutoff for them and the slab. Atoms count as bonded within 1.22 times the sum of their covalent radii plus 0.1 Å, and hollows of different stacking aren't told apart. Wavenumbers are with the slab held still, so by the reduced mass the stretch of a bond to one of its atoms is too low, by up to about half where that atom is much the lighter.", "search": "The learned potential PET-MAD relaxed 112 starts, which were made by docking it at random sites. It then tried 64 changes to the lowest. Another learned potential relaxed 144 more starts. DFT relaxed 4 of the proposed structures.", "known_errors": ["Against 9 binding energies of H, O and small molecules on Ru, Rh and Ir, derived from measurements, the mean absolute error was 0.33 eV (29% of the mean size) in rev-vdW-DF2, 0.49 (43%) in r²SCAN+rVV10, 0.33 (29%) in optB88-vdW and 0.29 (25%) in RPBE. In rev-vdW-DF2, all of them were too strong. RPBE's error is mostly that of NH₃ and two alkanes, which it binds too weakly or not at all. In rev-vdW-DF2, 7 differences between them of over 0.2 eV (0.61 on average) were 25% off, and 100% had the right sign. So rev-vdW-DF2 missed our pass mark (0.2 eV and 25%, with differences under 50% off and 85% right in sign). Trends between faces are barely tested. No measured case had a halogen, a precursor or a large ligand, or was on Mo or a compound.", "A random 75 early fragments were searched again, about three times as hard and from another seed. In rev-vdW-DF2 that found a state over 0.1 eV lower (3% of a mean formation energy) in 6 of them, by at most 0.8 eV. The larger ones among them had had about 50 to 65 starts on PET-MAD, where later ones have 112."], "formation_energy_eV": {"reaction": "4 CH4(g) → CHCHCHC* + 6.5 H2(g)", "rev-vdW-DF2": 4.04, "r²SCAN+rVV10": 4.61, "optB88-vdW": 4.08, "RPBE": 5.49, "range": "1.45 eV, 32% of their mean size (0.57 eV without RPBE)", "signs": "agree"}, "in_rev-vdW-DF2": {"bonded": "C to 2 Hf and 1 Si (×2); C to 1 Hf (×2); H to 1 Hf", "bonds_to_the_slab_Å": {"C1–Hf(s)": [2.08, 2.39], "C1–Si(s)": [2.17], "C2–Hf(s)": [2.46], "C4–Hf(s)": [2.48], "C6–Si(s)": [1.9], "C6–Hf(s)": [2.45, 2.48], "H7–Hf(s)": [2.25]}, "own_bonds_Å": {"C1–C2": 1.41, "C2–H3": 1.09, "C2–C4": 1.41, "C4–H5": 1.09, "C4–C6": 1.43, "C6–H7": 1.12}, "bader_charge_e": -2.22, "bader_charges_e": {"C1": -1.04, "C2": -0.12, "H3": 0.05, "C4": -0.12, "H5": 0.05, "C6": -1.04, "H7": 0.01}, "work_function_eV": {"clean": 4.4, "with_it": 4.14}, "d_band_centre_of_the_bonded_atoms_when_clean_eV": 1.45, "largest_move_of_a_slab_atom_Å": 0.19, "wavenumbers_cm-1": "133 232 271 337 383 418 513 586 706 774 799 863 1041 1106 1171 1214 1362 1378 2780 3035 3069", "poses_and_their_eV_above_it_on_the_structures_mesh": [["C to 2 Hf and 1 Si (×2); C to 1 Hf (×2); H to 1 Hf", 0.0], ["C to 2 Hf and 1 Si (×2); C to 1 Hf (×2); H to 1 Hf", 0.03], ["C to 2 Hf and 1 Si; C to 1 Hf; C to 1 Hf and 1 Si", 0.29], ["C to 2 Hf and 1 Si; C to 1 Hf (×2); C to 2 Hf", 0.58]], "structure_Å": "C1 0.00 0.00 0.87; C2 -0.32 -0.96 1.85; H3 -1.18 -0.83 2.52; C4 0.51 -2.10 1.95; H5 0.30 -2.91 2.66; C6 1.63 -2.16 1.06; H7 2.40 -2.92 1.34; Hf(s) 0.17 1.30 -0.75; Hf(s) -0.39 -2.01 -0.36; Si(s) 1.96 -0.55 0.11; Hf(s) 2.56 -3.35 -0.86"}, "run_times": ["a search for a fragment's poses with the learned potential PET-MAD (55 atoms): 294 s on 16 vCPUs (AMD EPYC).", "relaxations with a learned potential, and not DFT (55 atoms): 27 s on one shared H100.", "rev-vdW-DF2 relaxation of a slab, 5 runs (48 to 55 atoms): 57 to 347 s each on 16 vCPUs (AMD EPYC, Intel Xeon).", "rev-vdW-DF2 single point on a slab, with a search for lower electronic states, 3 runs (48 to 55 atoms): 25 to 258 s each on 16 vCPUs (AMD EPYC, Intel Xeon).", "r²SCAN+rVV10 single point on a slab, with a search for lower electronic states, 2 runs (48 to 55 atoms): 90 to 194 s each on 16 vCPUs (AMD EPYC).", "optB88-vdW single point on a slab, with a search for lower electronic states, 2 runs (48 to 55 atoms): 50 to 66 s each on 16 vCPUs (AMD EPYC, Intel Xeon).", "RPBE single point on a slab, with a search for lower electronic states, 2 runs (48 to 55 atoms): 24 to 99 s each on 16 vCPUs (AMD EPYC, Intel Xeon).", "rev-vdW-DF2 force constants of an adsorbate by finite differences in the DFT code, 2 runs (55 atoms): 211 to 416 s each on 16 vCPUs (AMD EPYC)."]}